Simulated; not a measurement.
{"formula": "PdGeSeS2", "space_group": "C2/m", "property": "point defect", "of": {"defect": "Sb on Ge's site"}, "method": {"name": "r²SCAN+rVV10 supercell at one k-point, searched from several starting structures in PBEsol, corrected for its size, and set against HSE06's band edges", "program": "VASP 6.6.1, with our DFT code for the band edges and the permittivity, and pydefect 0.10.1 for the correction"}, "notes": ["Charges from +1 to −1 were calculated, in a supercell of 50 atoms whose images lie 10.1 Å apart. There, at one mean-value k-point, away from Γ, VASP relaxed eleven defect structures with PBEsol, and then, with r²SCAN+rVV10, the best at each charge that the defect held. A relaxation stops, often at its first step in the second functional, once it is predicted to gain under 4 meV more in the first or 8 meV in the second, and that gain is counted. One that runs out of steps may have up to 50 meV left. The size correction (after Kumagai and Oba) uses a static permittivity of 6.4 to 11.7 by axis.", "Only the nearest neighbours are listed, so longer bonds may be left out.", "The remaining notes are on the crystal's structure and ground state.", "The gap in r²SCAN+rVV10 is typically 20 to 30% too narrow, by our tests."], "values": {"host_band_gap_eV": 2.04, "stable_charges": [1, 0, -1], "transition_levels": [{"charges": "+1/0", "above_valence_band_eV": 1.13, "below_conduction_band_eV": 0.91}, {"charges": "0/-1", "above_valence_band_eV": 1.56, "below_conduction_band_eV": 0.48}], "formation_energy_with_fermi_level_at_valence_band_top_eV": {"+1": 0.28, "0": 1.41, "-1": 2.97}, "formation_energy_with_fermi_level_in_mid_gap_eV": 1.3, "growth_for_these_energies": {"favours_the_defect": "most", "chemical_potentials_from_elements_at_0_K_eV": {"Sb": -0.55, "Ge": -0.6}, "in_equilibrium_with": ["solid PdGeS₃ from the Materials Project", "solid PdGeSe₃ from Alexandria", "solid GeS₂ from the Materials Project", "solid PdSe₂ (structure by analogy)", "solid PdSbSe from the Materials Project"]}, "unpaired_electrons": {"+1": 0, "0": 1, "-1": 0}, "capture_of_a_carrier": {"charge_before": 0, "captures": "hole", "zero_phonon_line_eV": 1.13, "relaxation_energy_eV": 0.36, "mean_phonon_energy_meV": 21, "huang_rhys_factor": 16.9, "classical_barrier_to_nonradiative_capture_eV": 0.41, "emission_peak_if_radiative_eV": 0.77, "emission_width_at_300_K_eV": 0.33}}, "structure": {"cell": {"a": 14.324, "b": 3.502, "c": 9.364, "beta": 107.33}, "sites": [["Pd", "4i", 0.1174, 0, 0.4823], ["Ge", "4i", 0.4152, 0, 0.1904], ["Se", "4i", 0.4118, 0, 0.7071], ["S", "4i", 0.1294, 0, 0.9646], ["S", "4i", 0.3251, 0, 0.3476]], "relaxed_in": "r²SCAN+rVV10", "starting_structure": "a calculated one from the Open Quantum Materials Database"}, "ground_state": {"method": "r²SCAN+rVV10", "program": "our DFT code", "energy_above_hull_meV_per_atom": 2, "magnetic_order": "none"}, "notes_on_the_results": {"notes": ["Aligned by the mean electrostatic potential, HSE06's valence-band top lies 0.46 eV below r²SCAN+rVV10's, and its conduction-band bottom 0.34 eV above r²SCAN+rVV10's, whose gap is 1.24 eV with the supercell's settings. Unless it is said below, a deep level stays put while those edges move, so its depth changes by that edge's shift.", "At a charge of +1, it has 3 S at 2.39 Å and 1 Se at 2.55 Å, where Ge had 3 S at 2.24 Å and 1 Se at 2.38 Å. At a charge of 0, with one unpaired electron and 54% of the atoms' spin on one Se and one S, it has 3 S at 2.46 to 2.51 Å and 1 Se at 2.74 Å, where Ge had 3 S at 2.24 Å and 1 Se at 2.38 Å. At a charge of −1, it has 3 S at 2.52 to 2.58 Å and 1 Se at 2.88 Å, where Ge had 3 S at 2.24 Å and 1 Se at 2.38 Å, and lies 0.3 Å off the site, and one Se atom has moved 0.7 Å away from the defect's site.", "These energies put the crystal 2 meV per atom above its competing phases of other formulas, which is within the functional's error, so it is taken as level with them, which narrows the chemical potentials' range or fixes them.", "At a charge of 0 the defect can capture a hole from the valence-band top, which frees 1.13 eV. The atoms then move, by 4.3 amu^½ Å in mass-weighted distance, and give 0.36 eV to phonons, so the emission peaks at 0.77 eV. By the forces that set off that motion, the phonons' mean energy is 21 meV, and so the Huang–Rhys factor is 17. That makes the band 0.21 eV wide at half its height in the cold, and 0.33 eV at 300 K. The two states' parabolas cross 0.41 eV up, which is the classical barrier to capture without light. Any error in HSE06's gap passes into these energies. Stiff modes rule the phonons' mean energy, so the Huang–Rhys factor is a lower bound. In our tests in GaN, this method's emission peaks were 0.15 to 0.9 eV too low."], "on_the_method": {"known_error": "Twenty donors' levels were 0.15 eV from measured ones on average, but the seven deeper than 0.1 eV were 0.4 off and the worst 1.4; formation energies were 0.5 eV off for Schottky and Frenkel pairs, nearly all in halides, and a like calculation of neutral oxygen vacancies was 0.8 eV off."}}, "run_times": {"this_property": ["Our DFT code, r²SCAN single point, 2 runs (10 atoms): 11 s (60 k-points) and 23 s (225 k-points) on 4 vCPUs (AMD EPYC).", "Our DFT code, r²SCAN single point with band energies (10 atoms, 60 k-points, bands at 104 k-points): 9 s on 16 vCPUs (AMD EPYC).", "Our DFT code, r²SCAN single point with band energies, 2 runs (10 atoms, 60 k-points): 13 s (bands at 26 k-points) and 16 s (bands at 32 k-points) on 4 vCPUs (AMD EPYC).", "Our DFT code, HSE06 single point with band energies (10 atoms, 60 k-points, bands at 5 k-points): 2.2 min on 16 vCPUs (Intel Xeon).", "Our DFT code, r²SCAN single point with band energies (10 atoms, 96 k-points, bands at 4 k-points): 10 s on 4 vCPUs (Intel Xeon).", "Our DFT code, r²SCAN DFPT Γ-point phonons, permittivity and Born charges with their ground state (10 atoms, 60 k-points, further k-points of its own for the field's response): 56 s on 16 vCPUs (Intel Xeon).", "pydefect, finite-size charge corrections, 12 runs: 2 s each on 4 vCPUs, summing to 24 s.", "Its runs, timed or not, include those on the perfect crystal, and any on an element, but not those behind its hull of competing phases."]}}